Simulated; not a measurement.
{"capacitor": "A film of polar (Pca2₁) Hf₀.₅Zr₀.₅O₂ (001), 8 cation planes thick, at the polar bulk's lattice, between Rh(110) electrodes", "model": "It's a periodic stack at 0 K, which starts as one domain with abrupt, coherent interfaces, though the search may move their outermost anions. One slab of the electrode joins the film's top to the next image's bottom, which shorts the capacitor. The cell's area is 79.2 Å², each plane has 6 of the film's cations, and the electrodes are strained onto it. The alloy is one ordered arrangement, with the same composition in every layer, so its gap can differ from a random alloy's. Unless a change is named, the film starts stoichiometric, with each face ending in half of a plane of O, one for each outermost cation. Polarisation is counted from the cubic fluorite's, with every O kept between its two planes of cations.", "method": "Plane-wave PAW DFT in VASP 6.6.1 at 520 eV, with 2 irreducible k-points, Gaussian smearing of 0.15 eV and no spin. For each face the learned potential PET-MAD proposed structures, from a basin-hopping search of the registry and the outermost atoms' places, at one orientation of the electrode. Where it found several low ones, they were ranked by three DFT steps each, in a film of 6 cation planes whose middle was held as in the bulk. The whole stack's atoms and its third cell vector were then relaxed in r²SCAN+rVV10, with PET-MAD proposing the steps. Every other method is a single point on that structure. A barrier is the distance from the Fermi level to the film's band edge, extrapolated to its outermost cations along the straight line of the electrostatic potential at its middle's atoms, whose slope is the field. In a polar (001) fluorite that line is fitted with a tail from each face, which falls to 31% a plane, so its field is the one that the middle would have without the faces' distortions. r²SCAN+rVV10's edges are those of a crystal that repeats the film's middle, on a Γ-centred mesh and without spin–orbit coupling. Each other method's edges are those, moved by its difference from r²SCAN+rVV10 in the bulk. r²SCAN+rVV10, PBEsol, LDA and RPBE, whose gaps are too small, are each self-consistent in the whole stack, as is TASK, whose gap is wider. The values with HSE06's edges keep r²SCAN+rVV10's potential and Fermi level in the stack. The polarisation is the Berry phase of the crystal that repeats the middle, and the displacement field adds the electrons' response to the film's field, by PBEsol's optical permittivity. A layer's offset is null where it lacks a fifth or more of the bulk's anions. A contact is a pair within 1.2 times the sum of its covalent radii, and isn't a bond where anions lie between two metals.", "known_errors": "These ideal interfaces miss our marks against measured ones, which are rough, oxidised and full of defects. Our 52 barriers with HSE06's edges are a mean of 0.6 eV (28%) off, counting three that we couldn't calculate as wholly wrong, and their changes between electrodes 0.47 eV (94%), with 71% of signs right. In GaN the Fermi level always came out too near the valence band, by up to 1.2 eV. In our own tests, HSE06 in the whole stack differed from its edges alone by a mean of 0.15 eV, and by up to 0.7 (25%). An electrode twice as thick moved two stacks' barriers by up to 0.07 eV (3%), and Quantum ESPRESSO matched VASP's PBEsol barriers to a mean of 0.01 eV (under 1%). The barriers' changes on switching also miss our mark. Eight are a mean of 0.7 eV (130%) from measured ones, which is worse than guessing no change. SrRuO₃'s screening length on BaTiO₃ is 2.1 and 3.4 times two measured ones. An electrode twice as thick moved two stacks' changes by 0.05 eV (14 and 10%). Faces of nearly the same energy can have very different barriers, and the search can miss a lower one. Between HfO₂, Hf₀.₅Zr₀.₅O₂ and ZrO₂ on one electrode, beyond the usual shift between those films, 30% of the barriers differed by over 0.25 eV (14% of their mean), and the worst by 2.5 eV, which can reverse the change on switching. So such a difference may come from the face that was found, and not from the film or electrode.", "numerical_checks": "The relaxation took 5 DFT points, and left a largest force of 0.014 eV/Å. With the faces' tails fitted, r²SCAN+rVV10's voltage across the film, as the top's barrier less the bottom's, is 0.40 V, where a plain line gives 0.11. A single point with spin ended with no moment over 0.05 µB. A finer k-mesh moves PBEsol's barriers by up to 0.032 eV (0.8% of its gap), and the voltage across the film from 0.394 to 0.399 V (by 1%).", "the_film's_bulk": {"lattice": "stress-free", "atoms_in_its_cell": 12, "that_cell's_r²SCAN+rVV10_edges_A": [5.245, 5.035, 5.057], "angles_deg": [90.0, 90.0, 90.0], "gaps_eV": {"r²SCAN+rVV10": 4.59, "PBEsol": 4.03, "LDA": 3.97, "RPBE": 4.14, "TASK": 5.33, "HSE06": 5.75}, "the_polar_phase's_r²SCAN+rVV10_polarisation_across_the_film_uC_per_cm2": 54.7, "its_PBEsol_optical_permittivity": 5.22}, "the_electrodes": {"crystal": "fcc Rh", "face": "Rh(110)", "r²SCAN+rVV10_bulk_a_b_c_A": [3.795, 3.795, 3.795], "principal_strains_to_fit_the_film_percent": [-0.5, -2.3], "atomic_planes": 7, "atoms_in_its_first_plane": {"Rh": 8}}, "on_switching": {"about": "The downward state is the upward one inverted. Each polarity has its own lowest interfaces, so these include any change in their bonding or registry, which a real electrode may not follow. The effective screening length is ε₀ times the barrier's change over the displacement field's, and is negative where that bonding outweighs the imperfect screening.", "either_electrode": {"electron_barrier_with_the_polarisation_pointing_away_less_towards_it_eV": {"r²SCAN+rVV10": -0.4, "PBEsol": -0.39, "LDA": -0.39, "RPBE": -0.4, "TASK": -0.43, "the_methods_agree_in_sign": "yes", "PBEsol_on_a_finer_k-mesh": -0.4}, "r²SCAN+rVV10_effective_screening_length_A": -0.029}}, "polarised_upwards": {"outcome": "It stays polar, with 107% of the bulk's polarisation across its middle.", "between_the_outermost_cation_planes_A": 17.53, "barriers_at_the_bottom_and_top_eV": {"HSE06's edges on r²SCAN+rVV10's line-up": {"for_electrons": [2.7, 3.1], "for_holes": [3.06, 2.67]}, "r²SCAN+rVV10": {"for_electrons": [2.28, 2.67], "for_holes": [2.33, 1.93]}, "PBEsol": {"for_electrons": [1.98, 2.37], "for_holes": [2.06, 1.67]}, "LDA": {"for_electrons": [1.93, 2.31], "for_holes": [2.06, 1.67]}, "RPBE": {"for_electrons": [2.03, 2.43], "for_holes": [2.12, 1.72]}, "TASK": {"for_electrons": [2.67, 3.1], "for_holes": [2.67, 2.23]}, "PBEsol_on_a_finer_k-mesh": {"for_electrons": [1.95, 2.34], "for_holes": [2.09, 1.69]}}, "upward_field_in_the_film_MV_per_cm": {"r²SCAN+rVV10": 2.3, "PBEsol": 2.2, "LDA": 2.2, "RPBE": 2.3, "TASK": 2.5}, "r²SCAN+rVV10_in_the_middle": {"upward_polarisation_of_its_structure_at_no_field_uC_per_cm2": 58.5, "upward_displacement_field_uC_per_cm2": 59.5, "strain_across_the_film_percent": -0.3}, "r²SCAN+rVV10_cation_planes_from_the_bottom": {"height_A": [0.0, 2.51, 5.04, 7.57, 10.09, 12.61, 15.11, 17.53], "cations'_offset_above_their_layer's_anions_A": [null, 0.3, 0.31, 0.31, 0.31, 0.32, 0.34, null], "that_offset_in_the_bulk_A": [0.29, 0.29, 0.29, 0.29, 0.29, 0.29, 0.29, 0.29], "states_at_the_Fermi_level_per_eV_and_cation": [0.045, 0.004, 0.00021, 1.7e-05, 3.1e-05, 0.00038, 0.0049, 0.085], "cations'_mean_Bader_charge_e": [2.59, 2.67, 2.67, 2.67, 2.67, 2.67, 2.67, 2.44]}, "r²SCAN+rVV10_interfaces": {"bottom": {"outermost_cations_to_the_electrode's_first_plane_A": 2.86, "that_plane's_buckling_A": 0.22, "outermost_non-metals'_heights_beyond_those_cations_A": {"O": [1.12, 1.12, 1.13, 1.14, 1.44, 1.44]}, "contacts_from_the_film_to_the_electrode": [{"pair": "O–Rh", "per_nm2": 10.1, "shortest_and_mean_A": [1.95, 2.06]}, {"pair": "Zr–Rh", "per_nm2": 10.1, "shortest_and_mean_A": [2.99, 3.45]}, {"pair": "Hf–Rh", "per_nm2": 7.6, "shortest_and_mean_A": [3.0, 3.36]}], "Bader_charge_of_the_electrode's_nearer_half_e_per_nm2": 1.4, "outermost_non-metals'_mean_Bader_charges_e": {"O": -1.14}, "search": "PET-MAD relaxed 192 structures, and DFT tried 4. In J/m² over the chosen one they had 0.00, 0.07, 0.01, 0.13 in r²SCAN+rVV10, roughly, and 0.00, 0.00, 0.01, 0.09 on PET-MAD."}, "top": {"outermost_cations_to_the_electrode's_first_plane_A": 2.26, "that_plane's_buckling_A": 0.19, "outermost_non-metals'_heights_beyond_those_cations_A": {"O": [0.18, 0.21, 0.32, 0.35, 0.41, 0.42]}, "contacts_from_the_film_to_the_electrode": [{"pair": "O–Rh", "per_nm2": 7.6, "shortest_and_mean_A": [2.08, 2.14]}, {"pair": "Zr–Rh", "per_nm2": 13.9, "shortest_and_mean_A": [2.58, 3.16]}, {"pair": "Hf–Rh", "per_nm2": 11.4, "shortest_and_mean_A": [2.62, 3.04]}], "Bader_charge_of_the_electrode's_nearer_half_e_per_nm2": -1.68, "outermost_non-metals'_mean_Bader_charges_e": {"O": -1.22}, "search": "PET-MAD relaxed 192 structures, and DFT tried 4. In J/m² over the chosen one they had 0.00, 0.02, 0.25, 0.31 in r²SCAN+rVV10, roughly, and 0.00, 0.13, 0.17, 0.22 on PET-MAD."}}, "r²SCAN+rVV10_structure": {"formula": "O96Hf24Zr24Rh56", "cell_A": [[5.245, 0.0, 0.0], [0.005, 15.105, 0.0], [-1.82, -0.004, 30.694]], "only_these_atoms_are_printed": "those from 0.7 Å inside the outermost cations' planes to 3.7 Å outside", "atoms_x_y_z_A": "Rh 1.11 9.51 -2.97; Rh 3.73 13.21 -2.97; Rh 1.10 13.20 -2.95; Rh 3.73 9.53 -2.95; Rh 1.09 2.09 -2.78; Rh 3.70 5.51 -2.77; Rh 3.75 2.09 -2.76; Rh 1.11 5.51 -2.75; O 3.71 3.81 -1.44; O 1.08 3.77 -1.44; O 1.13 13.93 -1.14; O 3.75 8.79 -1.13; O 1.13 8.90 -1.12; O 3.76 13.80 -1.12; Zr 2.47 2.65 -0.11; Hf 5.09 4.87 -0.10; Zr 2.45 7.70 0.00; Hf 5.08 14.93 0.05; Zr 2.45 12.77 0.06; Hf 5.07 9.87 0.10; O 3.36 5.92 0.54; O 0.72 1.60 0.57; O 3.34 0.93 0.63; O 0.70 6.59 0.64; O 3.32 10.98 0.65; O 0.68 11.66 0.67; Hf 0.21 2.50 17.41; Zr 2.82 5.00 17.48; Hf 0.17 12.54 17.50; Zr 2.78 10.12 17.53; Hf 0.19 7.63 17.62; Zr 2.81 15.01 17.65; O 2.09 1.80 17.71; O 4.68 5.78 17.75; O 2.12 12.04 17.85; O 4.73 10.67 17.88; O 2.00 6.78 17.94; O 4.62 0.77 17.95; Rh 1.95 13.18 19.68; Rh 4.58 9.48 19.68; Rh 1.91 1.91 19.80; Rh 4.51 1.85 19.82; Rh 4.54 5.70 19.82; Rh 1.89 5.76 19.84; Rh 1.91 9.44 19.86; Rh 4.53 13.26 19.86; Rh 3.21 3.79 21.03; Rh 0.58 3.81 21.04; Rh 0.60 15.09 21.08; Rh 0.61 11.34 21.08; Rh 3.23 11.35 21.09; Rh 3.20 15.08 21.10; Rh 3.23 7.62 21.10; Rh 0.59 7.63 21.12"}}, "run_times": ["r²SCAN+rVV10 relaxation of the film's bulk crystal in VASP (12 atoms): 974 s on 32 vCPUs (AMD EPYC).", "r²SCAN+rVV10, PBEsol, LDA, RPBE, TASK band edges of the film's bulk crystal in VASP (12 atoms): 110 s on 32 vCPUs (AMD EPYC).", "HSE06 band edges of the film's bulk crystal in VASP (12 atoms): 2,856 s on 32 vCPUs (AMD EPYC).", "r²SCAN+rVV10 Berry phases and PBEsol optical permittivity of the film's bulk crystal in VASP (12 atoms): 1,084 s on 32 vCPUs (AMD EPYC).", "r²SCAN+rVV10 relaxation of an electrode's bulk crystal in VASP (4 atoms): 387 s on 16 vCPUs (AMD EPYC).", "search for an interface's structure with the learned potential PET-MAD, 2 runs (128 atoms): 741 to 1,016 s each on 32 vCPUs (AMD EPYC).", "first relaxation of a capacitor with the learned potential PET-MAD, 8 runs (164 to 200 atoms): 18 to 25 s each on 8 vCPUs (AMD EPYC, Intel Xeon).", "r²SCAN+rVV10 relaxation of a capacitor in VASP, with steps from PET-MAD, 8 runs (164 to 200 atoms): 1,816 to 7,164 s each on 32 vCPUs (AMD EPYC, Intel Xeon).", "r²SCAN+rVV10 single point of a capacitor in VASP, with Bader charges by critic2 (200 atoms): 2,337 s on 32 vCPUs (Intel Xeon).", "PBEsol, LDA, RPBE single points of a capacitor in VASP (200 atoms): 1,972 s on 32 vCPUs (Intel Xeon).", "PBEsol single point of a capacitor in VASP (200 atoms): 1,130 s on 32 vCPUs (Intel Xeon).", "r²SCAN+rVV10 single point of a capacitor with spin in VASP (200 atoms): 4,934 s on 32 vCPUs (AMD EPYC).", "TASK single point of a capacitor in VASP (200 atoms): 2,529 s on 32 vCPUs (AMD EPYC).", "r²SCAN+rVV10 band edges and Berry phase of a crystal that repeats the film's middle in VASP (12 atoms): 90 s on 32 vCPUs (AMD EPYC)."]}